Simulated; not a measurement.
{"formula": "C15H11NO4", "space_group": "P-1", "property": "electric field gradients and quadrupole couplings", "method": {"name": "r²SCAN+rVV10", "program": "dft", "known_error": "In our tests on 74 crystals, 83 quadrupole couplings of various elements lay typically 10% from the measured ones, and within 25% four times in five, though small ones can be far off."}, "notes": ["The gradients are for atoms at rest. Vzz is the tensor's principal value of largest size. A coupling is the size of eQVzz/h, for the isotope's tabulated quadrupole moment Q (Stone, IAEA, INDC(NDS)-0833, 2021). A site's number counts its element's sites in the structure's order.", "Our tests had no ²H, and no ¹⁴N in a molecule. Where water or a CH₃, NH₃ or NH₄ group turns, a measured coupling is an average, and can be far smaller.", "The remaining notes are on the crystal's structure and ground state.", "In a crystal of molecules, the gap in r²SCAN+rVV10 was typically 35 to 45% narrower than by G₀W₀ in our tests."], "caution": "Some of these results are doubtful; see the notes after them.", "structure": {"cell": {"a": 7.452, "b": 8.137, "c": 10.425, "alpha": 67.84, "beta": 79.98, "gamma": 75.67}, "sites": [["C", "2i", 0.0377, 0.4423, 0.204], ["C", "2i", 0.0503, 0.5275, 0.2948], ["C", "2i", 0.1105, 0.3845, 0.6507], ["C", "2i", 0.1342, 0.5518, 0.8337], ["C", "2i", 0.2035, 0.0373, 0.989], ["C", "2i", 0.2343, 0.8341, 0.427], ["C", "2i", 0.2391, 0.9903, 0.1259], ["C", "2i", 0.2614, 0.9827, 0.4712], ["C", "2i", 0.2852, 0.3769, 0.6872], ["C", "2i", 0.285, 0.9229, 0.9149], ["C", "2i", 0.2942, 0.4595, 0.7808], ["C", "2i", 0.3553, 0.8264, 0.1923], ["C", "2i", 0.4011, 0.7597, 0.98], ["C", "2i", 0.4334, 0.7116, 0.1176], ["C", "2i", 0.4498, 0.302, 0.6098], ["H", "2i", 0.1055, 0.3202, 0.5778], ["H", "2i", 0.1051, 0.8808, 0.3771], ["H", "2i", 0.1632, 0.3714, 0.1624], ["H", "2i", 0.1105, 0.1639, 0.9405], ["H", "2i", 0.1471, 0.6183, 0.9033], ["H", "2i", 0.1846, 0.5206, 0.3251], ["H", "2i", 0.1763, 0.0811, 0.1823], ["H", "2i", 0.2174, 0.7191, 0.5219], ["H", "2i", 0.2585, 0.9592, 0.8076], ["H", "2i", 0.3863, 0.1782, 0.4197], ["H", "2i", 0.4653, 0.6666, 0.9257], ["O", "2i", 0.1862, 1.0014, 0.5793], ["O", "2i", 0.3684, 0.0902, 0.3801], ["O", "2i", 0.4386, 0.3145, 0.4889], ["O", "2i", 0.4621, 0.4593, 0.8187], ["N", "2i", 0.3849, 0.7771, 0.3338]], "relaxed_in": "r²SCAN+rVV10", "starting_structure": "a measured one from the Crystallography Open Database"}, "values": {"sites": {"C1": {"Vzz_1e21_V_per_m2": 3.35, "asymmetry": 0.1}, "C2": {"Vzz_1e21_V_per_m2": 2.9, "asymmetry": 0.03}, "C3": {"Vzz_1e21_V_per_m2": 3.39, "asymmetry": 0.24}, "C4": {"Vzz_1e21_V_per_m2": 2.46, "asymmetry": 0.22}, "C5": {"Vzz_1e21_V_per_m2": 2.9, "asymmetry": 0.1}, "C6": {"Vzz_1e21_V_per_m2": 3.3, "asymmetry": 0.52}, "C7": {"Vzz_1e21_V_per_m2": 2.34, "asymmetry": 0.39}, "C8": {"Vzz_1e21_V_per_m2": 3.76, "asymmetry": 0.84}, "C9": {"Vzz_1e21_V_per_m2": 1.46, "asymmetry": 0.98}, "C10": {"Vzz_1e21_V_per_m2": 3.0, "asymmetry": 0.09}, "C11": {"Vzz_1e21_V_per_m2": -3.56, "asymmetry": 0.33}, "C12": {"Vzz_1e21_V_per_m2": -2.62, "asymmetry": 0.49}, "C13": {"Vzz_1e21_V_per_m2": 2.64, "asymmetry": 0.26}, "C14": {"Vzz_1e21_V_per_m2": -3.25, "asymmetry": 0.92}, "C15": {"Vzz_1e21_V_per_m2": 3.11, "asymmetry": 0.59}, "H1": {"Vzz_1e21_V_per_m2": 2.84, "asymmetry": 0.06, "isotope": "2H", "quadrupole_coupling_size_MHz": 0.196, "highest_NQR_line_MHz": 0.15}, "H2": {"Vzz_1e21_V_per_m2": 2.64, "asymmetry": 0.06, "isotope": "2H", "quadrupole_coupling_size_MHz": 0.182, "highest_NQR_line_MHz": 0.139}, "H3": {"Vzz_1e21_V_per_m2": 2.86, "asymmetry": 0.05, "isotope": "2H", "quadrupole_coupling_size_MHz": 0.198, "highest_NQR_line_MHz": 0.151}, "H4": {"Vzz_1e21_V_per_m2": 2.88, "asymmetry": 0.06, "isotope": "2H", "quadrupole_coupling_size_MHz": 0.199, "highest_NQR_line_MHz": 0.153}, "H5": {"Vzz_1e21_V_per_m2": 2.86, "asymmetry": 0.07, "isotope": "2H", "quadrupole_coupling_size_MHz": 0.198, "highest_NQR_line_MHz": 0.152}, "H6": {"Vzz_1e21_V_per_m2": 2.82, "asymmetry": 0.07, "isotope": "2H", "quadrupole_coupling_size_MHz": 0.195, "highest_NQR_line_MHz": 0.149}, "H7": {"Vzz_1e21_V_per_m2": 2.9, "asymmetry": 0.09, "isotope": "2H", "quadrupole_coupling_size_MHz": 0.2, "highest_NQR_line_MHz": 0.154}, "H8": {"Vzz_1e21_V_per_m2": 2.71, "asymmetry": 0.08, "isotope": "2H", "quadrupole_coupling_size_MHz": 0.187, "highest_NQR_line_MHz": 0.144}, "H9": {"Vzz_1e21_V_per_m2": 2.78, "asymmetry": 0.06, "isotope": "2H", "quadrupole_coupling_size_MHz": 0.192, "highest_NQR_line_MHz": 0.147}, "H10": {"Vzz_1e21_V_per_m2": 2.95, "asymmetry": 0.11, "isotope": "2H", "quadrupole_coupling_size_MHz": 0.204, "highest_NQR_line_MHz": 0.158}, "H11": {"Vzz_1e21_V_per_m2": 2.82, "asymmetry": 0.06, "isotope": "2H", "quadrupole_coupling_size_MHz": 0.195, "highest_NQR_line_MHz": 0.149}, "O1": {"Vzz_1e21_V_per_m2": -14.5, "asymmetry": 0.07, "isotope": "17O", "quadrupole_coupling_size_MHz": 8.97, "highest_NQR_line_MHz": 2.69}, "O2": {"Vzz_1e21_V_per_m2": 12.9, "asymmetry": 0.33, "isotope": "17O", "quadrupole_coupling_size_MHz": 7.97, "highest_NQR_line_MHz": 2.34}, "O3": {"Vzz_1e21_V_per_m2": -15.0, "asymmetry": 0.39, "isotope": "17O", "quadrupole_coupling_size_MHz": 9.3, "highest_NQR_line_MHz": 2.71}, "O4": {"Vzz_1e21_V_per_m2": -18.9, "asymmetry": 0.91, "isotope": "17O", "quadrupole_coupling_size_MHz": 11.7, "highest_NQR_line_MHz": 3.14}, "N": {"Vzz_1e21_V_per_m2": -8.47, "asymmetry": 0.09, "Vzz_axis": "at 87° to its shortest bond (to C)", "isotope": "14N", "quadrupole_coupling_size_MHz": 4.19, "highest_NQR_line_MHz": 3.23}}}, "ground_state": {"method": "r²SCAN+rVV10", "program": "dft", "energy_above_hull_meV_per_atom": 225, "magnetic_order": "none"}, "notes_on_the_results": {"notes": ["By Löwdin's projections, N's p orbital along the axis of Vzz holds 1.56 electrons, and the two across it 1.18 each on average. These counts move charge from anions to cations, so they compare only between sites with like neighbours, and to about 0.03 electron. In our tests such counts followed large changes of a gradient, but not always those of about 10%.", "Where the asymmetry is near 1, Vzz's sign and axis say little."]}, "run_times": {"this_property": ["r²SCAN+rVV10 single point with electric field gradients (62 atoms, 80 k-points): 22 s on 16 vCPUs (AMD EPYC).", "r²SCAN+rVV10 single point (62 atoms, 80 k-points): 67 s on 16 vCPUs (Intel Xeon).", "Together these used 24 vCPU-minutes."]}}